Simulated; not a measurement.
{"formula": "NaGaCl4", "space_group": "P2_12_12_1", "property": "barrier to an ion's migration", "of": {"ion": "Cl", "charge": -1, "mechanism": "vacancy", "path": "the easiest"}, "method": {"name": "r²SCAN+rVV10 in a supercell, on paths from nudged elastic bands in the learned potential PET-MAD", "program": "The DFT code, with UPET 0.3.1 and ASE 3.30 for the paths", "known_error": "For halide vacancies in seven simple salts in our tests, plain r²SCAN missed measured barriers by about 0.15 eV on average, and made the fluorides' too low."}, "notes": ["The barrier is the least energy, above the lowest form of one isolated vacancy, at which the hops that were found join into an endless path. The energy to make the vacancy, its binding to other defects, and zero-point motion are left out.", "The supercell has 48 atoms and repeats every 11.5 Å, with the crystal's lattice held. The vacancy is made by removing Cl⁻, against a uniform background charge, so no polaron goes with it.", "The potential's own figures, the neighbours at the saddle and the size corrections come from structures that the learned potential PET-MAD relaxed and DFT didn't. The potential was trained on r²SCAN, and has no notion of charge.", "Each energy has its own size correction, for the strain between the defect and its periodic copies, which the potential finds in a cell of 288 atoms.", "An element's sites are numbered in the order in which the structure lists them.", "The search follows a limited number of forms and hops, and can miss a lower path.", "Fixed settings of the search for hops, unless a run says otherwise: BFGS relaxes the defect's forms to 0.015 eV/Å or for 150 steps, whichever comes first. Each hop is first relaxed halfway along, in up to 5 of the roomiest ways past the atoms in between. Only hops that may bear on a barrier, and a few more, get a band, by one of those ways. Another way gets one only if its middle lies below that band's top, so a lower way can be missed. A band starts with 5 to 9 images between its ends, and has springs of 1 eV/Å² and the improved tangent. FIRE moves it to 0.3 eV/Å or for 25 steps, and then, with its top image climbing and looser limits for the others, to 0.04 eV/Å or for 80 steps. A band that passes a resting place is split there. A top image that hasn't settled is then moved on its own, by BFGS. A hop is given up if its ends relax to other places, if over 0.12 eV/Å is left on its top image, or if an atom jumps over 2.2 Å between images. In a larger cell BFGS relaxes each form and saddle to 0.01 eV/Å or for 110 steps, with a saddle kept from moving along its unstable mode, or along its band if none is found. It counts as lost there if its fastest atom's distance to one of its 4 nearest neighbours changes by over 0.3 Å. Any band still running 120 minutes into the search is stopped, and so is any relaxation at 180 minutes.", "Fixed settings of the denser bands in PET-MAD: up to 12 hops that still have no saddle, and may decide the easiest path or the barrier that was asked for, get such bands from two starts, and keep the lower. Those have 7 to 35 images between their ends, whatever number the run has set, and springs of 5 eV/Å². FIRE moves them whole for up to 250 steps, and only then do their top images climb, by BFGS. They are given up 220 minutes into the search, and in this potential the search's other two limits on time are 180 minutes longer than usual.", "Fixed settings of DFT's correction of a hop: it takes up to 10 quasi-Newton steps, which start from the potential's force constants and move no atom over 0.2 Å. They end once the next is predicted to change the energy by under 0.02 eV, or 0.06 after the last that is allowed, and that change is added. A saddle whose first forces reach 0.15 eV/Å (rms) is also tested by a step off it, if any step is left.", "The remaining notes are on the crystal's structure and ground state.", "The gap of a halide in r²SCAN+rVV10 is typically 25 to 35% too narrow, by our tests."], "caution": "Some of these results are doubtful; see the notes after them.", "structure": {"cell": {"a": 6.125, "b": 9.675, "c": 10.06}, "sites": [["Na", "4a", 0.0594, 0.0373, 0.3684], ["Ga", "4a", 0.0339, 0.7369, 0.7128], ["Cl", "4a", 0.1371, 0.5586, 0.5966], ["Cl", "4a", 0.1722, 0.7293, 0.913], ["Cl", "4a", 0.1751, 0.9246, 0.6245], ["Cl", "4a", 0.1769, 0.7568, 0.2844]], "relaxed_in": "r²SCAN+rVV10", "starting_structure": "a calculated one from the Materials Project"}, "values": {"barrier_eV": 0.55, "path_crosses_the_crystal": "along b", "hops_calculated_in_DFT": [{"between": "Cl3 and Cl1", "length_Å": 3.63, "saddle_above_the_lowest_form_eV": 0.54}, {"between": "Cl3 and Cl1", "length_Å": 3.56, "saddle_above_the_lowest_form_eV": 0.55}], "energy_above_the_lowest_form_eV": {"Cl3": 0.0, "Cl1": 0.02, "Cl2": 0.36}, "neighbours_of_the_moving_ion": {"at_the_limiting_saddle": "1 Ga at 2.13 Å", "nearest_other_atom_there": "Cl at 3.28 Å", "nearest_Ga_there_had_they_not_moved": "1.43 Å", "nearest_Ga_when_it_is_on_its_lattice_site": "1 at 2.18 Å"}, "size_correction_in_the_barrier_eV": 0.01, "by_the_learned_potential_alone": {"barrier_eV": 0.55, "energies_along_the_limiting_hop_without_size_correction_eV": [0.0, 0.06, 0.2, 0.34, 0.46, 0.54, 0.27, 0.1, 0.01], "limiting_hop_bows_by_Å": 0.2}}, "ground_state": {"method": "r²SCAN+rVV10", "program": "dft", "energy_above_hull_meV_per_atom": 0, "magnetic_order": "none"}, "notes_on_the_results": {"notes": ["As the potential relaxes it, without DFT, the vacancy is lowest at Cl3 (1 atom of Ga has moved 1.3 Å). It is 0.03 eV higher at Cl1 (1 atom of Ga has moved 1.3 Å), 0.34 eV higher at Cl2 (1 atom of Ga has moved 1.5 Å) and 0.54 eV higher at Cl4 (1 atom of Ga has moved 1.3 Å).", "The potential, which knows no charge, moves atoms of another element by over 0.7 Å, so DFT also started the charged vacancy without that move. From both starts DFT left those atoms in the same places, to within 0.6 Å, though these needn't be where the potential put them.", "For the lowest vacancy, the limiting saddle, the other forms and the other saddle, DFT's energy is that of a structure which the potential relaxed and DFT didn't, since DFT's forces on it were already small.", "On the potential's vacancy and saddle, r²SCAN+rVV10 found forces of 0.07 eV/Å (rms), for which the change from relaxing, under 0.02 eV, was only estimated.", "Of 24 candidate hops, the potential has a finished band for 18. With no correction for the cell's size, it has the limiting hop's top at 0.54 eV. The lowest hops that this calculation left to the potential are one from Cl3 to Cl2, of 3.46 Å, with its top at 0.64 eV; one from Cl3 to Cl2, of 3.65 Å, at 0.65 eV; one from Cl3 to Cl4, of 3.64 Å, at 0.70 eV. Those with no finished band include one from Cl3 to Cl2, of 4.98 Å, whose roughly relaxed middle lies at 0.82 eV.", "Joining hops into one network in all three directions takes 0.74 eV without a size correction, by a calculation that rests partly on structures which only the potential relaxed.", "To the potential this lattice is squeezed, with a mean pressure of 0.6 GPa, which can shift its own values.", "In the supercell the potential has 0.54 eV for the saddle that limits its own easiest path, and on the same structures, with no atom moved, a second potential, PET-OMat, has 0.52 eV."]}, "run_times": {"this_property": ["The learned potential PET-MAD, relaxations and nudged elastic bands for a vacancy's hops, then single points of the smaller cell in PET-OMat (47 atoms, at least 18 paths, minima and saddles relaxed again with 287 atoms): 28 min on 16 vCPUs (Intel Xeon).", "The learned potential PET-MAD, finite-difference Hessian to precondition DFT's steps, 8 runs (47 atoms): 20 to 39 s each on 4 vCPUs, summing to 3.9 min.", "r²SCAN+rVV10 single point, 32 runs (47 atoms, 1 k-point, charged cell): 15 to 41 s each on 4 vCPUs, summing to 16 min.", "Together these used 8.9 vCPU-hours."]}}